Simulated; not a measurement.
{"formula": "NbMoCr4", "space_group": "F-43m", "property": "optical response and colour of a metal", "method": {"name": "r²SCAN", "program": "dft", "known_error": "In our tests on 21 metals, its reflectance near 633 nm missed the measured one by 4 percentage points in the median, but by 19 to 28 in copper, TiN and AuAl₂, and in an earlier test by 38 in VN."}, "notes": ["The spectrum is that of independent particles, without local fields or spin–orbit coupling. The free electrons' damping isn't calculated, but taken as 0.1 eV. The transitions between bands are smeared by 0.1 eV, and their lifetimes, which would smooth peaks and dips, are left out.", "A reflectance is a flat surface's at normal incidence, and the colour is that of its mirror reflection in daylight. They and ε are means over polarisations. The film is free-standing and has that mean ε, and the sunlight is AM1.5G. The sphere is far smaller than the wavelength, and a value for a range is a mean over photon energy. The dip is the lowest clear local minimum from 390 to 750 nm, and its place is only rough.", "These are the figures of the magnetic order that is given, and can change much with that order. The plasma energy and colour can be far off if the moments are false.", "The lowest plasmon is taken as the first energy at which ε₁ rises through zero with an ε₂ under 2, or under 5 if that zero is sharp. The strongest peak of energy loss can lie far higher. Over 8 eV ε₁ often grazes zero, so the plasmon can be many eV wide, and another zero could have counted. Its energy hasn't been tested against measurement.", "The remaining notes are on the crystal's structure and ground state.", "r²SCAN puts the magnetic metals Cr, Fe and Co too low in energy beside many of their compounds, so one that has been made can seem unstable, most of all where that element is among its competing phases."], "caution": "The crystal's structure or ground state is in some doubt; see the notes after the results.", "structure": {"cell": {"a": 6.843}, "sites": [["Nb", "4a", 0, 0, 0], ["Mo", "4c", 0.25, 0.25, 0.25], ["Cr", "16e", 0.6249, 0.6249, 0.6249]], "relaxed_in": "r²SCAN", "starting_structure": "a calculated one from the Alexandria database"}, "values": {"unscreened_plasma_energy_of_free_electrons_eV": 3.68, "lowest_plasmon_eV": 10.69, "interband_onset_eV": null, "reflectance_percent": {"450 nm": 63, "550 nm": 63, "633 nm": 64, "650 nm": 64}, "permittivity_at_633_nm": {"ε1": 7.1, "ε2": 45}, "dip_in_reflectance": {"wavelength_nm": 400, "reflectance_percent": 56}, "interband_ε2": {"0.5 eV": 77, "0.75 eV": 45, "1 eV": 39, "1.25 eV": 40, "1.5 eV": 40, "2 eV": 44, "3 eV": 23, "5 eV": 11}, "colour_CIELAB": {"L*": 84, "a*": -1, "b*": 1, "C*": 1}, "sunlight_absorbed_by_an_opaque_piece_percent": 37, "daylight_through_a_10_nm_film_percent": 9, "absorption_of_a_small_sphere_in_water_um2_per_um3": {"400 to 700 nm": 8.0, "700 to 1350 nm": 2.8}, "mean_interband_ε2_from_800_to_2500_nm": 45}, "ground_state": {"method": "r²SCAN", "program": "dft", "energy_above_hull_meV_per_atom": 282, "magnetic_order": "ferromagnetic", "kind_of_order_is_decided_in_this_method": false}, "notes_on_the_results": {"notes": ["The mean ε₁ first rises through zero at 0.80 eV, but with an ε₂ of 44 that is too damped to count as a plasmon. The lowest zero that is sharp, or has little loss, is the plasmon at 10.69 eV.", "The mean ε₂ of the transitions between bands is already over 1 at 0.3 eV, the lowest energy that is looked at, so no onset is given. A clear window, in which it stays under 1 just above the plasmon, is looked for only where the plasmon lies under 5 eV.", "Between 0.5 and 5 eV, a small sphere of it in water absorbs with its most prominent peak at 4.40 eV, where its cross-section for each volume is 21 μm² per μm³ and ε is −7.1 + 22i. The sphere's plasmon needs ε₁ near −3.5 and a small ε₂.", "The remaining notes are on the crystal's structure and ground state.", "The magnetic order is undecided, since the lowest states are too close to rank with confidence. DFT often gives a metal weak moments that the real one lacks, so this one's may not be real."]}, "run_times": {"this_property": ["r²SCAN single point with independent-particle optics (6 atoms, 10×10×10 k-mesh, 99 bands, k·p interpolation between the k-points, spin-polarised): 1.8 min on 4 vCPUs (Intel Xeon)."]}}